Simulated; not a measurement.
{"material": "amorphous SiO₂/largely crystalline HfO₂ with an oxide layer of Po", "family": "dipole layers between amorphous silica and largely crystalline hafnia", "design": {"dopant": "Po", "codopant": null, "share": 50}, "added_cations_1e14_per_cm2": {"Po": 7.26}, "method": "Learned potentials made this structure. NEP89 quenched the two films, and PET-MAD relaxed them, and then, with every mass set to 25 u, melted the middle of the stack at 5000 K, held it at 3200 K for 4.5 ps, cooled it to 1400 K in 9 ps and then to 100 K, and relaxed it. r²SCAN at 500 eV (PAW, Γ point, dipole correction) then relaxed it for up to 12 steps, towards 0.12 eV/Å. Atoms tagged 0 stayed where the potentials put them, and those tagged 2 moved as one body. The undoped stacks' and crystalline oxides' values were calculated beforehand in the DFT code, with the same PAW files. A threshold shift is the vacuum step of a blank, which is the same stack with a layer of HfO₂, less this stack's.", "check_against_measurements": "This method missed its check: for six elements, differences between mean shifts were 0.32 V off, where 0.25 was allowed and predicting no change gives 0.44. That supports a large change's direction, and not its size. The other quantities are unchecked. No measured shift was compared for Po.", "limits": "There is no silicon channel, gate metal or fixed charge, and the layer was put at the interface by hand. The potentials have no explicit long-range electrostatics. PET-MAD's energies favour large dipoles more than r²SCAN's do, so it probably exaggerates differences between layers. The slab's free faces can set its gap. The melt's height is fixed by an assumed volume for each oxide, which the added thickness mostly repeats.", "note": "This is one small glass. Its step scatters from glass to glass by 0.6 to 1.2 V, depending on the layer, so only the mean of many is a prediction. A state's shares are as the DFT code divides it among the atoms, and another division would give other shares.", "zero_of_the_shifts": "The blank only adds HfO₂ to HfO₂, which should shift nothing, yet its vacuum step lies 0.26 ± 0.05 V from that of the stack with no layer, for an unknown cause. So the zero of these shifts is unsure by about that much, and those from the blank were mostly more negative than the measured ones.", "threshold_shift_of_all_cells_V": {"mean": -0.785, "standard_error": 0.059, "cells": 126, "mean_from_the_stack_with_no_layer": -0.517}, "r2SCAN": {"vacuum_step_hafnia_less_silica_eV": -0.733, "slab_gap_eV": 3.368, "highest_filled_state_shares": {"Si": 0.01, "O": 0.83, "Hf": 0.02, "Po": 0.14}, "lowest_empty_state_shares": {"Si": 0.01, "O": 0.49, "Hf": 0.03, "Po": 0.47}, "threshold_shift_V": -0.795, "largest_force_left_eV_per_angstrom": 0.075, "dopants": {"Po": {"effective_coordination_number": 3.9, "oxygen_bond_angstrom": 2.103, "share_of_its_oxygens_on_Si": 0.16, "share_of_its_oxygens_on_Hf": 0.64}}, "Si_O_Si_bridges": 44, "oxygens_on_one_Si": 8, "O_O_bonds": 0}, "structure_from_the_learned_potentials": {"cell_angstrom": [10.5, 10.5, 30.0], "elements": "Si O O O O O O O O O Si O Si O O Si Si Si O O O O Si O O O O O Si O O Si O O O Si Si O O O O O O O O Si O Si O O Si Si Si O Si Si Si Si O O Si O O Si O O O Si O O Si O O O Hf Hf Hf O O Hf Hf O O O O Hf O O O Hf O O Hf O O O Hf O O Hf Hf Hf O Hf O O O O Hf O Hf O O O Hf Hf O O O O Hf O Hf O Hf O O O O Hf O O O O O O O Hf O O O O Hf Hf Po O O O O O O Po Po O O O O Po O O O O Po O Po O Po Po", "tags": "101111111000101100001001001001001111110001001000101111111000110011000111211211111111222211121212121221211221222221112122212122121222112111211222111111111111111111111111", "positions_angstrom": [[5.927, 4.263, 12.056], [1.604, 3.578, 8.822], [8.695, 1.606, 10.104], [6.885, 5.579, 12.075], [4.853, 6.812, 13.76], [8.142, 9.577, 9.88], [7.524, 0.376, 12.067], [5.059, 4.617, 10.718], [5.687, 9.353, 10.786], [5.848, 6.997, 9.184], [1.526, 3.075, 7.288], [8.261, 9.441, 5.557], [7.937, 1.903, 11.555], [1.726, 1.472, 7.223], [9.327, 5.706, 12.278], [9.877, 4.116, 12.305], [8.939, 3.014, 6.204], [4.393, 4.19, 7.23], [9.164, 0.213, 7.68], [5.529, 4.785, 6.172], [3.013, 9.192, 10.132], [5.599, 0.946, 6.386], [9.341, 0.075, 6.063], [3.307, 1.733, 13.323], [7.541, 5.536, 7.742], [2.897, 3.779, 6.625], [4.111, 0.882, 10.802], [0.413, 10.182, 5.801], [8.28, 0.438, 9.001], [10.351, 3.846, 10.77], [4.138, 5.215, 8.463], [7.196, 8.347, 6.19], [2.036, 5.063, 11.043], [7.759, 8.097, 12.024], [0.434, 9.362, 10.53], [10.238, 2.738, 19.846], [1.572, 8.814, 9.49], [5.234, 4.119, 13.517], [1.435, 9.415, 8.041], [3.192, 10.084, 6.153], [8.231, 4.339, 5.5], [8.899, 2.798, 12.53], [5.116, 2.912, 7.926], [6.744, 0.899, 8.716], [8.318, 6.612, 9.98], [7.1, 5.345, 6.182], [7.702, 2.66, 7.227], [7.386, 6.855, 8.686], [1.665, 7.669, 12.08], [7.171, 6.848, 5.502], [1.402, 3.703, 10.408], [4.761, 5.902, 9.786], [0.914, 9.178, 12.079], [6.601, 2.838, 11.582], [4.413, 9.994, 10.0], [8.083, 6.524, 11.598], [7.267, 9.47, 11.253], [1.708, 10.411, 6.785], [7.702, 8.119, 7.719], [9.097, 1.572, 5.412], [2.922, 1.268, 11.826], [3.805, 9.281, 20.961], [4.488, 10.1, 8.382], [6.295, 1.896, 7.524], [1.474, 7.192, 9.518], [2.008, 10.422, 12.251], [5.653, 8.899, 6.207], [4.717, 10.113, 6.773], [10.487, 3.394, 6.714], [2.012, 2.378, 11.101], [2.199, 6.648, 10.878], [3.793, 6.833, 10.684], [4.708, 5.971, 24.588], [4.666, 0.519, 19.34], [5.231, 2.525, 19.075], [6.147, 9.474, 23.061], [10.441, 6.08, 19.178], [8.864, 9.999, 17.57], [1.205, 9.441, 20.877], [2.854, 0.395, 20.456], [2.646, 7.732, 20.469], [9.54, 4.116, 19.267], [8.933, 2.44, 20.799], [6.419, 5.916, 20.93], [2.266, 5.973, 24.537], [0.896, 2.473, 23.056], [9.959, 9.473, 24.588], [5.032, 0.724, 22.77], [4.382, 10.061, 16.783], [2.562, 8.928, 17.119], [6.371, 2.518, 20.927], [10.281, 7.723, 22.773], [5.24, 5.797, 18.761], [5.033, 7.722, 22.774], [2.416, 2.057, 16.088], [10.282, 4.224, 22.772], [7.708, 0.773, 20.522], [2.266, 2.474, 24.529], [0.55, 8.984, 16.859], [8.812, 4.222, 24.165], [6.15, 2.473, 23.066], [7.795, 4.253, 20.496], [9.959, 5.973, 24.588], [7.714, 7.538, 20.458], [3.798, 6.057, 20.286], [5.032, 4.222, 22.774], [2.308, 0.721, 22.574], [2.338, 10.045, 15.139], [0.897, 5.974, 23.062], [2.266, 9.477, 24.535], [3.56, 4.221, 24.162], [7.517, 2.476, 24.544], [7.56, 4.219, 22.581], [3.551, 2.388, 20.454], [2.66, 4.274, 20.376], [1.276, 3.294, 17.19], [7.56, 0.728, 22.581], [3.251, 7.6, 15.656], [7.559, 7.723, 22.58], [4.707, 9.472, 24.585], [3.56, 0.721, 24.16], [0.372, 7.307, 14.751], [6.146, 5.972, 23.064], [4.003, 4.124, 18.759], [3.561, 7.721, 24.163], [7.517, 9.476, 24.535], [6.744, 9.432, 20.747], [2.31, 4.225, 22.575], [2.069, 10.32, 18.617], [8.811, 7.722, 24.164], [9.96, 2.472, 24.585], [10.281, 0.722, 22.77], [7.101, 1.329, 18.671], [1.25, 6.018, 20.924], [4.708, 2.47, 24.588], [1.01, 2.733, 20.861], [5.159, 2.318, 17.07], [0.072, 9.514, 18.95], [7.517, 5.974, 24.536], [9.404, 10.499, 20.174], [9.901, 6.052, 17.272], [2.309, 7.723, 22.579], [0.897, 9.473, 23.06], [8.812, 0.722, 24.164], [4.155, 5.393, 15.026], [10.368, 9.445, 13.252], [1.648, 4.937, 15.986], [0.158, 1.908, 18.506], [5.187, 5.756, 16.714], [6.597, 7.361, 18.804], [9.991, 0.54, 15.397], [8.517, 1.37, 16.938], [1.422, 1.302, 14.477], [10.159, 3.23, 16.151], [7.032, 0.637, 15.692], [1.452, 4.524, 18.802], [0.466, 4.084, 13.479], [3.72, 8.58, 13.876], [8.944, 5.935, 20.696], [6.565, 4.25, 18.9], [5.301, 9.702, 14.24], [1.489, 7.687, 18.773], [5.648, 9.452, 18.411], [9.422, 7.918, 19.379], [5.034, 1.086, 15.459], [4.04, 8.13, 18.501], [10.27, 5.353, 15.328], [9.712, 8.928, 15.304]]}, "structure_after_r2SCAN": {"cell_angstrom": [10.5, 10.5, 30.0], "elements": "Si O O O O O O O O O Si O Si O O Si Si Si O O O O Si O O O O O Si O O Si O O O Si Si O O O O O O O O Si O Si O O Si Si Si O Si Si Si Si O O Si O O Si O O O Si O O Si O O O Hf Hf Hf O O Hf Hf O O O O Hf O O O Hf O O Hf O O O Hf O O Hf Hf Hf O Hf O O O O Hf O Hf O O O Hf Hf O O O O Hf O Hf O Hf O O O O Hf O O O O O O O Hf O O O O Hf Hf Po O O O O O O Po Po O O O O Po O O O O Po O Po O Po Po", "tags": "101111111000101100001001001001001111110001001000101111111000110011000111211211111111222211121212121221211221222221112122212122121222112111211222111111111111111111111111", "positions_angstrom": [[6.01, 4.24, 12.011], [1.604, 3.578, 8.822], [8.744, 1.603, 10.08], [6.96, 5.551, 11.945], [5.106, 6.772, 13.63], [8.144, 9.585, 9.885], [7.572, 0.4, 12.064], [5.055, 4.603, 10.736], [5.699, 9.371, 10.82], [5.848, 6.997, 9.184], [1.526, 3.075, 7.288], [8.261, 9.441, 5.557], [7.99, 1.911, 11.52], [1.726, 1.472, 7.223], [9.382, 5.744, 12.274], [9.907, 4.14, 12.268], [8.939, 3.014, 6.204], [4.393, 4.19, 7.23], [9.164, 0.213, 7.68], [5.529, 4.785, 6.172], [3.055, 9.178, 10.132], [5.599, 0.946, 6.386], [9.341, 0.075, 6.063], [3.524, 1.794, 13.177], [7.541, 5.536, 7.742], [2.897, 3.779, 6.625], [4.134, 0.925, 10.677], [0.413, 10.182, 5.801], [8.28, 0.438, 9.001], [10.334, 3.872, 10.719], [4.138, 5.215, 8.463], [7.196, 8.347, 6.19], [2.04, 5.068, 11.019], [7.78, 8.098, 12.013], [0.497, 9.398, 10.527], [10.753, 2.835, 19.687], [1.609, 8.822, 9.484], [5.477, 4.082, 13.536], [1.435, 9.415, 8.041], [3.192, 10.084, 6.153], [8.231, 4.339, 5.5], [8.913, 2.835, 12.513], [5.116, 2.912, 7.926], [6.744, 0.899, 8.716], [8.369, 6.65, 9.947], [7.1, 5.345, 6.182], [7.702, 2.66, 7.227], [7.386, 6.855, 8.686], [1.732, 7.689, 12.051], [7.171, 6.848, 5.502], [1.395, 3.712, 10.399], [4.777, 5.883, 9.788], [1.01, 9.206, 12.063], [6.65, 2.826, 11.473], [4.447, 9.993, 9.983], [8.14, 6.548, 11.562], [7.291, 9.486, 11.27], [1.708, 10.411, 6.785], [7.702, 8.119, 7.719], [9.097, 1.572, 5.412], [2.992, 1.302, 11.742], [4.372, 9.447, 20.754], [4.488, 10.1, 8.382], [6.295, 1.896, 7.524], [1.505, 7.201, 9.502], [2.112, 10.454, 12.242], [5.653, 8.899, 6.207], [4.717, 10.113, 6.773], [10.487, 3.394, 6.714], [1.988, 2.378, 11.093], [2.226, 6.65, 10.86], [3.821, 6.82, 10.692], [5.248, 6.132, 24.375], [5.225, 0.693, 19.148], [5.756, 2.711, 18.818], [6.687, 9.636, 22.848], [11.005, 6.231, 19.003], [9.289, 10.164, 17.501], [1.759, 9.601, 20.67], [3.427, 0.571, 20.268], [3.215, 7.895, 20.286], [10.123, 4.226, 19.076], [9.448, 2.578, 20.631], [6.977, 6.09, 20.678], [2.807, 6.134, 24.324], [1.437, 2.635, 22.843], [10.499, 9.634, 24.375], [5.572, 0.885, 22.557], [4.853, 10.15, 16.628], [3.038, 9.036, 17.015], [6.894, 2.694, 20.707], [10.821, 7.885, 22.56], [5.832, 6.001, 18.658], [5.573, 7.884, 22.562], [2.775, 2.133, 16.033], [10.823, 4.385, 22.559], [8.183, 0.939, 20.325], [2.807, 2.635, 24.316], [1.007, 9.154, 16.772], [9.353, 4.383, 23.952], [6.69, 2.634, 22.853], [8.345, 4.395, 20.283], [10.499, 6.134, 24.375], [8.309, 7.72, 20.255], [4.36, 6.215, 20.169], [5.572, 4.383, 22.561], [2.848, 0.882, 22.361], [2.736, 10.12, 15.014], [1.438, 6.135, 22.849], [2.807, 9.638, 24.322], [4.1, 4.382, 23.949], [8.058, 2.637, 24.331], [8.1, 4.38, 22.368], [4.085, 2.578, 20.191], [3.213, 4.455, 20.17], [1.639, 3.414, 17.049], [8.1, 0.89, 22.368], [3.644, 7.649, 15.585], [8.099, 7.884, 22.367], [5.248, 9.634, 24.372], [4.101, 0.883, 23.946], [0.808, 7.416, 14.681], [6.687, 6.133, 22.851], [4.582, 4.361, 18.551], [4.102, 7.883, 23.95], [8.057, 9.638, 24.322], [7.232, 9.588, 20.494], [2.85, 4.386, 22.362], [2.614, 10.479, 18.456], [9.352, 7.884, 23.951], [10.501, 2.633, 24.372], [10.821, 0.884, 22.557], [7.608, 1.524, 18.467], [1.801, 6.164, 20.71], [5.248, 2.632, 24.375], [1.554, 2.863, 20.651], [5.627, 2.446, 16.804], [0.581, 9.746, 18.829], [8.058, 6.135, 24.324], [9.879, 10.619, 20.092], [10.385, 6.189, 17.111], [2.85, 7.884, 22.366], [1.437, 9.634, 22.847], [9.353, 0.884, 23.951], [4.591, 5.464, 15.079], [10.44, 9.428, 13.209], [2.066, 4.959, 15.707], [0.61, 1.953, 18.358], [5.815, 5.995, 16.568], [7.225, 7.57, 18.578], [10.362, 0.582, 15.275], [8.916, 1.467, 16.728], [1.787, 1.353, 14.453], [10.503, 3.339, 16.05], [7.419, 0.564, 15.584], [2.018, 4.686, 18.572], [0.562, 4.083, 13.36], [4.019, 8.537, 13.751], [9.49, 6.078, 20.466], [7.138, 4.405, 18.676], [5.588, 9.658, 14.044], [2.072, 7.805, 18.572], [6.18, 9.583, 18.271], [10.028, 8.085, 19.224], [5.469, 1.093, 15.282], [4.611, 8.232, 18.366], [10.667, 5.473, 15.187], [10.106, 8.961, 15.307]]}, "run_times": ["melt and quench of 2 cells with the learned potential PET-MAD, 64 runs (168 atoms): 2,073 to 5,626 s each on 4 vCPUs (AMD EPYC, Intel Xeon).", "r²SCAN relaxation, 128 runs (168 atoms): 518 to 2,267 s each on 16 vCPUs (AMD EPYC, Intel Xeon).", "HSE06 single point, 4 runs (168 atoms): 678 to 897 s each on 16 vCPUs (AMD EPYC)."]}